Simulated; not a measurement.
{"formula": "AgZn3Ga4", "space_group": "C2/m", "property": "optical response and colour of a metal", "method": {"name": "r²SCAN", "program": "dft", "known_error": "In our tests on 21 metals, its reflectance near 633 nm missed the measured one by 4 percentage points in the median, but by 19 to 28 in copper, TiN and AuAl₂, and in an earlier test by 38 in VN."}, "notes": ["The spectrum is that of independent particles, without local fields or spin–orbit coupling. The free electrons' damping isn't calculated, but taken as 0.1 eV. The transitions between bands are smeared by 0.1 eV, and their lifetimes, which would smooth peaks and dips, are left out.", "A reflectance is a flat surface's at normal incidence, and the colour is that of its mirror reflection in daylight. They and ε are means over polarisations. The film is free-standing and has that mean ε, and the sunlight is AM1.5G. The sphere is far smaller than the wavelength, and a value for a range is a mean over photon energy.", "The lowest plasmon is taken as the first energy at which ε₁ rises through zero with an ε₂ under 2, or under 5 if that zero is sharp. The strongest peak of energy loss can lie far higher. Over 8 eV ε₁ often grazes zero, so the plasmon can be many eV wide, and another zero could have counted. Its energy hasn't been tested against measurement."], "values": {"unscreened_plasma_energy_of_free_electrons_eV": 8.23, "least_unscreened_plasma_energy_over_polarisations_eV": 5.96, "polarisation_of_plasmon_and_onset": "in the direction in which the crystal conducts best", "lowest_plasmon_eV": 12.52, "interband_onset_eV": null, "reflectance_percent": {"450 nm": 87, "550 nm": 85, "633 nm": 83, "650 nm": 83}, "permittivity_at_633_nm": {"ε1": -37, "ε2": 33}, "interband_ε2": {"0.5 eV": 164, "0.75 eV": 103, "1 eV": 70, "1.25 eV": 54, "1.5 eV": 40, "2 eV": 31, "3 eV": 8.3, "5 eV": 2.0}, "plasmonic_quality_−ε1/ε2_at_633_nm": 1.1, "colour_CIELAB": {"L*": 94, "a*": -1, "b*": -1, "C*": 2}, "sunlight_absorbed_by_an_opaque_piece_percent": 15, "daylight_through_a_10_nm_film_percent": 9, "width_of_hyperbolic_range_eV": 0.0, "absorption_of_a_small_sphere_in_water_um2_per_um3": {"400 to 700 nm": 4.2, "700 to 1350 nm": 1.4}, "mean_interband_ε2_from_800_to_2500_nm": 79}, "structure": {"cell": {"a": 21.22, "b": 2.845, "c": 4.577, "beta": 104.28}, "sites": [["Ag", "2a", 0, 0, 0], ["Zn", "2d", 0, 0.5, 0.5], ["Zn", "4i", 0.3852, 0, 0.0534], ["Ga", "4i", 0.1166, 0, 0.4597], ["Ga", "4i", 0.2275, 0, 0.2277]], "relaxed_in": "r²SCAN", "starting_structure": "a calculated one from the Alexandria database"}, "ground_state": {"method": "r²SCAN", "program": "dft", "energy_above_hull_meV_per_atom": 104, "magnetic_order": "none"}, "notes_on_the_results": {"notes": ["The free electrons' plasma energy is 8.23 eV (9.7 along b, 8.6 at 19° from c and 6.0 at 33° from a). The plasmon is given for light polarised in the direction in which the crystal conducts best. With the transitions between bands, the lowest plasmon lies at 12.52 eV, where that polarisation's ε₁ rises through zero and ε₂, with the free electrons' part, is 0.56.", "For light polarised in the direction in which the crystal conducts best, the ε₂ of the transitions between bands is already over 1 at 0.3 eV, the lowest energy that is looked at, so no onset is given. A clear window, in which it stays under 1 just above the plasmon, is looked for only where the plasmon lies under 5 eV.", "At 633 nm, by axis, ε is −47 + 17i along b, −40 + 35i at 37° from c and −24 + 47i at 51° from a. Depending on the polarisation, the reflectance runs from 75 to 91%, a contrast of 15 points by the unrounded values.", "The absorption of a small sphere of it in water has no strong, clear peak between 0.5 and 5 eV, but rises to 73 μm² per μm³ by 5 eV. The sphere's plasmon needs ε₁ near −3.5 and a small ε₂."]}, "run_times": {"this_property": ["r²SCAN single point with independent-particle optics (8 atoms, 512 k-points, 98 bands, k·p interpolation between the k-points): 2.6 min on 4 vCPUs (AMD EPYC)."]}}